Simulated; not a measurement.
{"formula": "ZrOS", "space_group": "P2_13", "property": "Pockels effect", "method": {"name": "r²SCAN perturbation theory for χ⁽²⁾, the Raman tensors, the Born charges and the vibrations at Γ, in a clamped cell at 0 K and at low optical frequency", "program": "The DFT code, with our own scripts for combining those by Veithen, Gonze and Ghosez's formula", "known_error": "In our tests on ten bulk crystals with gaps over 1.5 eV in r²SCAN, a main entry was typically 16% from the measured one and 0.6 to 1.3 times it, but three or four times off against films of AlN and GaN, and other entries were rougher."}, "notes": ["r is in Voigt's notation, with x, y and z along a, b and c. Symmetry gives the entries that aren't listed, and all change sign in the inverted crystal.", "Each largest value is over all polarisations of the light and directions of the field. The field's sense, which isn't given, is the one that makes r positive, and its parts' signs follow that.", "A field E changes the refractive index n by −n³rE/2.", "A direction in square brackets is a lattice vector's.", "The remaining notes are on the crystal's structure and ground state.", "The gap in r²SCAN is typically 20 to 30% too narrow, by our tests."], "values": {"largest_r_pm_per_V": 3.42, "largest_n3r_pm_per_V": 63.4, "largest_n3r_over_the_permittivity_along_the_field_pm_per_V": 3.74, "of_the_largest_r": {"light_polarised": "along [111]", "field": "along [111]", "electrons_part_pm_per_V": 2.19, "ions_part_pm_per_V": 1.23, "clamped_permittivity_along_the_field": 16.9, "vibrations_that_give_most": [{"frequency_cm-1": 273, "part_pm_per_V": 0.85, "kinetic_energy": "53% on Zr and 43% on S"}, {"frequency_cm-1": 247, "part_pm_per_V": 0.41, "kinetic_energy": "85% on S"}]}, "r_pm_per_V": {"r41": -2.96}, "electrons_parts_pm_per_V": {"r41": -1.9}, "ions_parts_pm_per_V": {"r41": -1.06}, "refractive_index": 2.647}, "structure": {"cell": {"a": 5.723}, "sites": [["Zr", "4a", 0.3213, 0.3213, 0.3213], ["O", "4a", 0.905, 0.905, 0.905], ["S", "4a", 0.5821, 0.5821, 0.5821]], "relaxed_in": "r²SCAN", "starting_structure": "a measured one from the Crystallography Open Database"}, "ground_state": {"method": "r²SCAN", "program": "dft", "energy_above_hull_meV_per_atom": 0, "magnetic_order": "none"}, "notes_on_the_results": {"notes": ["The electrons' response keeps r²SCAN's own gap, which is about 2.9 eV on its k-mesh, though a mesh can miss the band edges. The cell is clamped, as above its acoustic resonances, so the part that a piezoelectric strain adds is left out.", "The product n³r is largest for about the same light and field as r.", "The ratio of n³r to the clamped permittivity along the field is largest for about the same light and field as r.", "The remaining notes are on the crystal's structure and ground state.", "An estimate puts this formula's other structure higher. It rests on a stored DFT result in the DFT code's r²SCAN+rVV10, shifted by a fit to the scale of the DFT code's r²SCAN. Only the shift depends on a structure that a learned potential relaxed."]}, "run_times": {"this_property": ["r²SCAN DFPT Raman tensors and χ⁽²⁾ with their ground state (12 atoms, 3×3×3 k-mesh, further k-points of its own for the field's response): 28 s on 16 vCPUs (AMD EPYC).", "r²SCAN DFPT Γ-point phonons, permittivity and Born charges with their ground state (12 atoms, 54 k-points, further k-points of its own for the field's response): 15 s on 16 vCPUs (AMD EPYC).", "Together these used 11 vCPU-minutes."]}}